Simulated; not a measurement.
{"formula": "Ag2BeGeS4", "space_group": "I-4", "property": "orbital make-up of the electronic states", "method": {"name": "r²SCAN, with Löwdin's projections of the states", "program": "our DFT code", "known_error": "In our tests on 61 crystals, our DFT code and VASP agreed within 0.05 eV on a centre and 1 point on a share nine times in ten, but another choice of orbitals often changes a share by 10 to 60% of itself, and typically moves a centre by 0.1 eV, or by 0.3 for an early metal's d and 0.7 for a metal's p."}, "notes": ["Our DFT code projects the states on free atoms' orbitals, made orthogonal by Löwdin's method, and our own script averages over energy, so counts and shares are approximate.", "A shell's centre is the mean energy of the middle 80% of its filled states, over all its element's atoms, and its marks are the means around their 10% and 90% points. Its count includes its share of the bonds, so a formally empty shell has one too.", "Energies are from the valence-band top, and states are counted down to −12 eV, or −17 for Ge 4s, Ge 4p and S 3p. A shell may have gaps between its marks, so its centre is a mean and needn't be a level. Weight in a distant band can pull a mark far out, and the centre too.", "The shares of the highest filled and the lowest empty state are means over any states that are degenerate with them. Those within 0.3 eV can differ, since a flatter band nearby can outweigh that state.", "The remaining notes are on the crystal's structure and ground state.", "r²SCAN puts Cu's and Ag's filled d levels too high, so such a compound's gap is typically 0.6 to 1.1 eV too narrow, and can close."], "caution": "Some of these results are doubtful; see the notes after them.", "values": {"filled_shells": {"Ag 4d": {"electrons_per_atom": 9.8, "centre_eV": -2.89, "lower_mark_eV": -4.2, "upper_mark_eV": -1.1}, "Ge 4s": {"electrons_per_atom": 1.2, "centre_eV": -10.24, "lower_mark_eV": -14.5, "upper_mark_eV": -6.4}, "Ge 4p": {"electrons_per_atom": 2.2, "centre_eV": null, "lower_mark_eV": null, "upper_mark_eV": -2.3}, "S 3p": {"electrons_per_atom": 4.7, "centre_eV": -3.14, "lower_mark_eV": -5.8, "upper_mark_eV": -0.6}}, "shares_within_0.3_eV_of_the_valence_band_top_percent": {"S 3p": 65, "Ag 4d": 30, "Ge 4p": 1, "the rest": 4}, "shares_within_0.3_eV_of_the_conduction_band_bottom_percent": {"S 3p": 31, "Ge 4s": 24, "Ag 4d": 1, "the rest": 44}, "shares_of_the_highest_filled_state_percent": {"S 3p": 71, "Ag 4d": 27, "the rest": 2}, "shares_of_the_lowest_empty_state_percent": {"Ge 4s": 18, "S 3p": 17, "Ag 4d": 1, "the rest": 63}}, "structure": {"cell": {"a": 5.668, "c": 9.839}, "sites": [["Ag", "2a", 0, 0, 0], ["Ag", "2c", 0, 0.5, 0.25], ["Be", "2b", 0, 0, 0.5], ["Ge", "2d", 0, 0.5, 0.75], ["S", "8g", 0.1941, 0.2425, 0.6193]], "relaxed_in": "r²SCAN", "starting_structure": "a calculated one, made by putting other elements into a structure from the Materials Project or the Crystallography Open Database and relaxing it with the learned potential PET-OMat"}, "ground_state": {"method": "r²SCAN", "program": "our DFT code", "energy_above_hull_meV_per_atom": 0, "magnetic_order": "none"}, "notes_on_the_results": {"notes": ["Part of Ge 4p lies far down, among the s bands, which pull its lower mark down to −13.1 eV, and can pull its centre too, which comes out at −6.48 eV, so neither is given as a value.", "The rest of the states lies in shells that aren't named, such as most elements' outer s, or in no orbital, as between the atoms. At the conduction-band bottom it is so large that the named shells are a poor description. Most metals' empty p shells aren't projected on, so their neighbours' counts and shares take in part of that weight."]}, "run_times": {"this_property": ["Our DFT code, r²SCAN single point with density of states (8 atoms, 5×5×5 k-mesh, 11×11×11 k-mesh for the density of states): 15 s on 16 vCPUs (AMD EPYC)."]}}